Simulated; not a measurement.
{"formula": "Sc2GeTe", "space_group": "R3m", "property": "electric field gradients and quadrupole couplings", "method": {"name": "r²SCAN", "program": "dft", "known_error": "In our tests on 74 crystals, 83 quadrupole couplings of various elements lay typically 10% from the measured ones, and within 25% four times in five, though small ones can be far off."}, "notes": ["The gradients are for atoms at rest. Vzz is the tensor's principal value of largest size. A coupling is the size of eQVzz/h, for the isotope's tabulated quadrupole moment Q (Stone, IAEA, INDC(NDS)-0833, 2021). A site's number counts its element's sites in the structure's order.", "Spin–orbit coupling is left out, which can move the gradients at and beside Te. In our tests it moved some heavy elements' by next to nothing, and Bi's in Bi₂Se₃ by over half."], "caution": "Some of these results are doubtful; see the notes after them.", "structure": {"cell": {"a": 4.006, "c": 20.411}, "sites": [["Sc", "3a", 0, 0, 0], ["Sc", "3a", 0, 0, 0.191], ["Ge", "3a", 0, 0, 0.5931], ["Te", "3a", 0, 0, 0.7634]], "relaxed_in": "r²SCAN", "starting_structure": "a calculated one from the Alexandria database"}, "values": {"sites": {"Sc1": {"Vzz_1e21_V_per_m2": -1.35, "asymmetry": 0.0, "Vzz_axis": "along c", "isotope": "45Sc", "quadrupole_coupling_size_MHz": 7.19, "highest_NQR_line_MHz": 1.54}, "Sc2": {"Vzz_1e21_V_per_m2": 0.31, "asymmetry": 0.0, "Vzz_axis": "along c", "isotope": "45Sc", "quadrupole_coupling_size_MHz": 1.63, "highest_NQR_line_MHz": 0.348}, "Ge": {"Vzz_1e21_V_per_m2": 3.16, "asymmetry": 0.0, "isotope": "73Ge", "quadrupole_coupling_size_MHz": 15.0, "highest_NQR_line_MHz": 2.49}, "Te": {"Vzz_1e21_V_per_m2": 6.08, "asymmetry": 0.0}}}, "ground_state": {"method": "r²SCAN", "program": "dft", "energy_above_hull_meV_per_atom": 95, "magnetic_order": "none"}, "notes_on_the_results": {"notes": ["At Ge and Te, a coarser mesh of k-points may change the gradient by up to a quarter, or by 0.04 × 10²¹ V/m² where it is small.", "The remaining notes are on the crystal's structure and ground state.", "The crystal lies 95 meV per atom above another structure of this formula, one built by analogy with a form of Sc₂CTe, in space group P6_3/mmc."]}, "run_times": {"this_property": ["r²SCAN single point with electric field gradients (4 atoms, 10,976 k-points): 28 s on 16 vCPUs (AMD EPYC).", "r²SCAN single point with electric field gradients (4 atoms, 4,000 k-points): 39 s on 4 vCPUs (AMD EPYC).", "Together these used 10 vCPU-minutes."]}}